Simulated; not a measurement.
{"formula": "Ba2MnMoO6", "space_group": "Fm-3m", "property": "altermagnetism and spin splitting", "method": {"name": "r²SCAN+U (U = 1.7 eV on Mn and 2.7 eV on Mo)", "program": "dft", "known_error": "Its classing of a given order agreed with a second analysis for all 137 antiferromagnets in our tests, so it is as sure as the calculated order and structure."}, "notes": ["In the calculated order, spins are opposed in half of the Mn–Mn pairs at 5.80 Å and in all at 8.20 Å. The real crystal's pattern can be another.", "The remaining notes are on the crystal's structure and ground state.", "In our tests on oxides of divalent Mn or Ni, the gap in r²SCAN with a U was mostly too narrow, by up to 1.8 eV.", "r²SCAN+U can choose the wrong magnetic order, or give one to a crystal that really has none."], "values": {"is_altermagnet": false, "largest_spin_moment_within_a_sphere_μB": 4.22}, "measured": ["Measured: ordered moment 3.87 μB (for Mn, 1.5 K, neutron powder diffraction).", "Measured: ordered moment 3.87 μB (for Mn, in a non-collinear model, at 1.5 K, by neutron diffraction, on a powder)."], "structure": {"cell": {"a": 8.202}, "sites": [["Ba", "8c", 0.25, 0.25, 0.25], ["Mn", "4a", 0, 0, 0], ["Mo", "4b", 0.5, 0.5, 0.5], ["O", "24e", 0.2653, 0, 0]], "relaxed_in": "r²SCAN+U (U = 1.7 eV on Mn and 2.7 eV on Mo)", "starting_structure": "a measured one from the Crystallography Open Database"}, "ground_state": {"method": "r²SCAN+U", "program": "dft", "energy_above_hull_meV_per_atom": 0, "magnetic_order": "antiferromagnetic"}, "notes_on_the_results": {"notes": ["It isn't an altermagnet, since a translation takes one spin's atoms to the other's, which makes the two spins' bands the same at every k-point. None of the orders that were searched is one."]}}